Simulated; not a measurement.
{"formula": "TlSn2Br6", "space_group": "C2/m", "property": "plasma frequency and Fermi velocity", "method": {"name": "r²SCAN+rVV10", "program": "The DFT code and BoltzTraP2 26.3.1", "known_error": "In our tests on 28 metals, its plasma frequencies missed the measured ones by 13% in the median and were mostly too high, most of all in the magnets Fe and FeSn, at 1.7 and 2.6 times the measured."}, "notes": ["BoltzTraP2 interpolated the bands from 518 irreducible k-points. The sums over the Fermi surface are at 300 K, without spin–orbit coupling. The plasma frequency is Drude's, unscreened. All electrons are taken to have one mean free path λ, which isn't calculated. Correlations that make electrons heavier are left out."], "caution": "Some of these results are doubtful; see the notes after them.", "structure": {"cell": {"a": 13.392, "b": 5.458, "c": 10.313, "beta": 122.02}, "sites": [["Tl", "2a", 0, 0, 0], ["Sn", "4i", 0.197, 0, 0.6742], ["Br", "4i", 0.0067, 0, 0.6862], ["Br", "4i", 0.2897, 0, 0.367], ["Br", "4i", 0.3422, 0, 0.9732]], "relaxed_in": "r²SCAN+rVV10", "starting_structure": "a calculated one from the Alexandria database"}, "values": {"plasma_frequency_eV": 2.74, "rms_fermi_velocity_1e5_m_per_s": 8.65, "resistivity_times_mean_free_path_1e-16_ohm_m2": 56.6, "lowest_plasma_frequency_eV": 0.13, "highest_plasma_frequency_eV": 4.73, "resistivity_times_mean_free_path_along_best_axis_1e-16_ohm_m2": 18.9, "resistivity_times_mean_free_path_along_worst_axis_1e-16_ohm_m2": null}, "ground_state": {"method": "r²SCAN+rVV10", "program": "dft", "energy_above_hull_meV_per_atom": 91, "magnetic_order": "none"}, "notes_on_the_results": {"notes": ["The plasma frequency is 4.73 eV along b, 0.16 at 12° from c and 0.13 at 12° from the normal to the bc plane, with a root mean square of 2.74. On their own k-mesh, these sums have 0.14 states per eV and atom at the Fermi level.", "The resistivity times λ is 18.9 × 10⁻¹⁶ Ω m² along b, 16000 at 13° from c and 25000 at 13° from the normal to the bc plane, with a harmonic mean of 56.6. A product of over 999 isn't given as a value, since it is only rough, and the k-mesh's noise can make it far too low.", "A plasma frequency under 0.2 eV may be mostly the k-mesh's noise.", "Its free electrons move almost only along one direction. Such a metal often opens a gap by a Peierls distortion, which needs a larger cell or less symmetry than the relaxation allows.", "The remaining notes are on the crystal's structure and ground state.", "The crystal's relaxation moved far from the starting structure.", "In our runs, under 1% of the halogen-rich crystals that began from a measured structure were metals without moments. So the real crystal may distort, split its valences or take moments, and have a gap, though HSE06 seldom opened one in such a metal's own structure."]}, "run_times": {"this_property": ["r²SCAN+rVV10 single point with band energies, 5 runs (9 atoms, 160 k-points): from 6 s (bands at 202 k-points) to 36 s (bands at 518 k-points) on 16 vCPUs, summing to 86 s.", "BoltzTraP2, band interpolation and Boltzmann transport, 3 runs (9 atoms, 2 bands): from 2 s (69 irreducible k-points) to 2 s (518 irreducible k-points) on 4 vCPUs (Intel Xeon), summing to 6 s.", "Together these used 23 vCPU-minutes."]}}